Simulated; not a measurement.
{"formula": "Hf2CoIrAs2", "space_group": "Pm", "property": "electric field gradients and quadrupole couplings", "method": {"name": "r²SCAN", "program": "dft", "known_error": "These runs use's own PAW data, which differ from the ground state's."}, "notes": ["The gradients are for atoms at rest. Vzz is the tensor's principal value of largest size. A coupling is the size of eQVzz/h, for the isotope's tabulated quadrupole moment Q (Stone, IAEA, INDC(NDS)-0833, 2021). A site's number counts its element's sites in the structure's order.", "Spin–orbit coupling is left out, which can move the gradients at and beside Hf and Ir. In our tests it moved some heavy elements' by next to nothing, and Bi's in Bi₂Se₃ by over half.", "The remaining notes are on the crystal's structure and ground state.", "r²SCAN puts the magnetic metals Cr, Fe and Co too low in energy beside many of their compounds, so one that has been made can seem unstable, most of all where that element is among its competing phases."], "caution": "Some of these results are doubtful; see the notes after them.", "values": {"sites": {"Hf1": {"Vzz_1e21_V_per_m2": 1.32, "asymmetry": 0.71, "isotope": "177Hf", "quadrupole_coupling_size_MHz": 108, "highest_NQR_line_MHz": 21.9}, "Hf2": {"Vzz_1e21_V_per_m2": 5.27, "asymmetry": 0.15, "isotope": "177Hf", "quadrupole_coupling_size_MHz": 430, "highest_NQR_line_MHz": 91.9}, "Hf3": {"Vzz_1e21_V_per_m2": 3.59, "asymmetry": 0.26, "isotope": "177Hf", "quadrupole_coupling_size_MHz": 293, "highest_NQR_line_MHz": 62.3}, "Hf4": {"Vzz_1e21_V_per_m2": 3.13, "asymmetry": 0.06, "isotope": "177Hf", "quadrupole_coupling_size_MHz": 255, "highest_NQR_line_MHz": 54.6}, "Hf5": {"Vzz_1e21_V_per_m2": 4.78, "asymmetry": 0.48, "isotope": "177Hf", "quadrupole_coupling_size_MHz": 390, "highest_NQR_line_MHz": 81.5}, "Hf6": {"Vzz_1e21_V_per_m2": 2.99, "asymmetry": 0.26, "isotope": "177Hf", "quadrupole_coupling_size_MHz": 244, "highest_NQR_line_MHz": 51.9}, "Hf7": {"Vzz_1e21_V_per_m2": -2.8, "asymmetry": 0.45, "isotope": "177Hf", "quadrupole_coupling_size_MHz": 228, "highest_NQR_line_MHz": 47.9}, "Hf8": {"Vzz_1e21_V_per_m2": 3.91, "asymmetry": 0.6, "isotope": "177Hf", "quadrupole_coupling_size_MHz": 318, "highest_NQR_line_MHz": 65.7}, "Co1": {"Vzz_1e21_V_per_m2": -0.5, "asymmetry": 0.42, "isotope": "59Co", "quadrupole_coupling_size_MHz": 5.03, "highest_NQR_line_MHz": 1.06}, "Co2": {"Vzz_1e21_V_per_m2": -2.0, "asymmetry": 0.21, "isotope": "59Co", "quadrupole_coupling_size_MHz": 20.3, "highest_NQR_line_MHz": 4.34}, "Co3": {"Vzz_1e21_V_per_m2": -0.49, "asymmetry": 0.62, "isotope": "59Co", "quadrupole_coupling_size_MHz": 4.93, "highest_NQR_line_MHz": 1.01}, "Co4": {"Vzz_1e21_V_per_m2": -1.83, "asymmetry": 0.04, "isotope": "59Co", "quadrupole_coupling_size_MHz": 18.6, "highest_NQR_line_MHz": 3.99}, "Ir1": {"Vzz_1e21_V_per_m2": 6.65, "asymmetry": 0.49, "Vzz_axis": "along its bonds to As and Hf", "isotope": "191Ir", "quadrupole_coupling_size_MHz": 131, "highest_NQR_line_MHz": 68.1}, "Ir2": {"Vzz_1e21_V_per_m2": -0.81, "asymmetry": 0.68, "Vzz_axis": "at 21° to its shortest bond (to As)", "isotope": "191Ir", "quadrupole_coupling_size_MHz": 15.9, "highest_NQR_line_MHz": 8.56}, "Ir3": {"Vzz_1e21_V_per_m2": -0.94, "asymmetry": 0.63, "Vzz_axis": "at 27° to its shortest bond (to As)", "isotope": "191Ir", "quadrupole_coupling_size_MHz": 18.5, "highest_NQR_line_MHz": 9.81}, "Ir4": {"Vzz_1e21_V_per_m2": 6.75, "asymmetry": 0.35, "Vzz_axis": "along its bonds to As and Hf", "isotope": "191Ir", "quadrupole_coupling_size_MHz": 133, "highest_NQR_line_MHz": 67.9}, "As1": {"Vzz_1e21_V_per_m2": 0.59, "asymmetry": 0.36, "isotope": "75As", "quadrupole_coupling_size_MHz": 4.43, "highest_NQR_line_MHz": 2.26}, "As2": {"Vzz_1e21_V_per_m2": 1.47, "asymmetry": 0.98, "isotope": "75As", "quadrupole_coupling_size_MHz": 11.1, "highest_NQR_line_MHz": 6.38}, "As3": {"Vzz_1e21_V_per_m2": -2.92, "asymmetry": 0.28, "isotope": "75As", "quadrupole_coupling_size_MHz": 22.0, "highest_NQR_line_MHz": 11.1}, "As4": {"Vzz_1e21_V_per_m2": -1.19, "asymmetry": 0.99, "isotope": "75As", "quadrupole_coupling_size_MHz": 8.96, "highest_NQR_line_MHz": 5.15}, "As5": {"Vzz_1e21_V_per_m2": -2.77, "asymmetry": 0.44, "isotope": "75As", "quadrupole_coupling_size_MHz": 20.8, "highest_NQR_line_MHz": 10.7}, "As6": {"Vzz_1e21_V_per_m2": -0.97, "asymmetry": 0.83, "isotope": "75As", "quadrupole_coupling_size_MHz": 7.28, "highest_NQR_line_MHz": 4.04}, "As7": {"Vzz_1e21_V_per_m2": 1.58, "asymmetry": 0.27, "isotope": "75As", "quadrupole_coupling_size_MHz": 11.9, "highest_NQR_line_MHz": 6.02}, "As8": {"Vzz_1e21_V_per_m2": 2.32, "asymmetry": 0.25, "isotope": "75As", "quadrupole_coupling_size_MHz": 17.5, "highest_NQR_line_MHz": 8.81}}}, "structure": {"cell": {"a": 7.292, "b": 4.192, "c": 13.926, "beta": 99.71}, "sites": [["Hf", "1a", 0, 0, 0], ["Hf", "1a", 0.2391, 0, 0.7502], ["Hf", "1a", 0.4879, 0, 0.5032], ["Hf", "1a", 0.7456, 0, 0.2417], ["Hf", "1b", 0.0082, 0.5, 0.5055], ["Hf", "1b", 0.2441, 0.5, 0.2411], ["Hf", "1b", 0.5025, 0.5, 0.0054], ["Hf", "1b", 0.7632, 0.5, 0.7581], ["Co", "1a", 0.1844, 0, 0.5662], ["Co", "1a", 0.6881, 0, 0.0602], ["Co", "1a", 0.9401, 0, 0.8173], ["Co", "1b", 0.1851, 0.5, 0.0591], ["Ir", "1a", 0.4334, 0, 0.3102], ["Ir", "1b", 0.4379, 0.5, 0.8155], ["Ir", "1b", 0.6874, 0.5, 0.567], ["Ir", "1b", 0.9355, 0.5, 0.3119], ["As", "1a", 0.1236, 0, 0.3817], ["As", "1a", 0.3703, 0, 0.1172], ["As", "1a", 0.6363, 0, 0.8803], ["As", "1a", 0.8835, 0, 0.6319], ["As", "1b", 0.1197, 0.5, 0.8795], ["As", "1b", 0.3646, 0.5, 0.626], ["As", "1b", 0.6229, 0.5, 0.3765], ["As", "1b", 0.873, 0.5, 0.1177]], "relaxed_in": "r²SCAN", "starting_structure": "a calculated one from the Open Quantum Materials Database"}, "ground_state": {"method": "r²SCAN", "program": "dft", "energy_above_hull_meV_per_atom": 26, "magnetic_order": "none"}, "notes_on_the_results": {"notes": ["By Löwdin's projections in the DFT code, Ir1's d orbitals hold 8.09 electrons, and dxy + dx²−y² − (dxz + dyz)/2 − dz² is +0.02, with z along the axis of Vzz; Ir3's d orbitals hold 8.10 electrons, and dxy + dx²−y² − (dxz + dyz)/2 − dz² is +0.02, with z along the axis of Vzz; Ir4's d orbitals hold 8.10 electrons, and dxy + dx²−y² − (dxz + dyz)/2 − dz² is +0.03, with z along the axis of Vzz. These counts move charge from anions to cations, so they compare only between sites with like neighbours, and to about 0.03 electron. A positive imbalance makes Vzz more positive, but uneven p orbitals, which aren't counted, often outweigh it.", "The gradient at Ir1, Ir2, Ir3 and Ir4 is less sure than the known error says.", "Where the asymmetry is near 1, Vzz's sign and axis say little.", "The remaining notes are on the crystal's structure and ground state.", "At its size, the gap in r²SCAN is typically 20 to 40% too narrow, by our tests, and can be under half the real one."]}, "run_times": {"this_property": ["r²SCAN single point with electric field gradients (24 atoms, 100 k-points): 5.4 min on 4 vCPUs (Intel Xeon).", "r²SCAN single point (24 atoms, 100 k-points): 2.9 min on 16 vCPUs (Intel Xeon).", "Together these used 68 vCPU-minutes."]}}